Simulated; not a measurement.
{"formula": "NiO", "space_group": "Fm-3m", "property": "the optical frequencies, with the atoms that move in each", "method": {"name": "lattice dynamics at Γ, starting from the crystal as relaxed in HSEsol", "program": "our DFT code", "run_in": "HSEsol", "as_run": ["Our DFT code calculated the vibrations at Γ by perturbation theory in HSEsol, for the relaxed crystal, in its magnetic order and averaged over that order's domains."], "in_general": "The harmonic frequencies at the zone centre of the primitive cell are calculated in the ground state's own method and magnetic order, for a metal or an insulator. They leave out the longitudinal shift, anharmonicity and the rest of the zone, so they can't show that a crystal is stable. Against 15 or more crystals' measurements, r²SCAN's and HSE06's highest frequency was typically 2 or 3% off, more if soft. Our DFT code gives the force constants, or VASP the forces on displaced atoms, from which our own scripts take them. The scripts impose the crystal's symmetry and the acoustic sum rule, and find the modes."}, "values": {"lowest_optical_vibration_at_Γ_in_cm⁻¹": 404, "highest_vibration_at_Γ_without_the_longitudinal_shift_in_cm⁻¹": 404}, "structure": {"cell": {"a": 4.128}, "sites": [["Ni", "4a", 0, 0, 0], ["O", "4b", 0.5, 0.5, 0.5]], "relaxed_in": "HSEsol", "starting_structure": "a measured one from the Crystallography Open Database"}, "notes_on_the_results": {"notes": ["Our DFT code calculated the vibrations at Γ by perturbation theory in HSEsol, for the relaxed crystal, in its magnetic order and averaged over that order's domains.", "Optical vibrations at Γ in cm⁻¹: 404 (×3). Its kinetic energy is 79% O and 21% Ni. In a polar crystal these are the transverse frequencies.", "Each element's frequency in cm⁻¹, if one of its atoms moved in every primitive cell, all in step, with the other atoms held, as a root mean square over sites and directions: Ni 187 and O 358. That leaves out the forces between an atom and its own copies, the nearest 2.9 Å away, so an atom that moved alone could be far faster. The root mean square of all the frequencies at Γ, with the three acoustic ones as zero, is 286 cm⁻¹."]}, "run_times": {"this_calculation": ["Our DFT code, HSEsol DFPT Γ-point phonons with their ground state (4 atoms, 500 k-points, spin-polarised): 4.0 min on 16 vCPUs (Intel Xeon)."]}}